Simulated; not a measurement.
{"formula": "C32H28CaO14PbS4", "space_group": "C2/m", "property": "surface energy and band edges", "of": {"face": "(0 1 0)", "termination": "2 O (out of C2O2), with S (out of C2S) at 0.72 Å, 2 H at 1.55 Å, 2 C (out of C2S) at 1.88 Å, 2 C at 2.14 Å, 2 H at 2.40 Å, 2 C (out of C2O2) at 2.61 Å and 2 C at 3.16 Å beneath it as cut"}, "method": {"name": "r²SCAN+rVV10 on a slab, with HSE06 for the band edges that are marked so", "program": "dft", "known_error": "In our tests on ten faces, ionisation energies were on average 0.4 eV off in HSE06 and 0.8 in r²SCAN, and up to 1.1 and 1.7 too low (MgO), and seven faces' affinities 0.3 and 0.4 eV off on average, and up to 0.9 and 1.2; the surface energy is untested."}, "notes": ["Layers, chains or molecules can stay where the learned potential left them, with forces under the limit, so the outer atoms' moves are unsure.", "The cut isn't flat, but goes round some atoms.", "The cut breaks no bond between nearest neighbours.", "The slab is bare and stoichiometric. A learned potential (PET-OMat) chose its cut and starting positions, from which r²SCAN+rVV10 relaxed it, with its middle held. A reconstruction may have been missed.", "The remaining notes are on the crystal's structure and ground state.", "The gap in r²SCAN+rVV10 is typically 20 to 30% too narrow, by our tests."], "structure": {"cell": {"a": 11.101, "b": 23.36, "c": 8.164, "beta": 128.5}, "sites": [["Ca", "2a", 0, 0, 0], ["Pb", "2c", 0, 0, 0.5], ["H", "8j", 0.042, 0.4426, 0.184], ["H", "8j", -0.0078, 0.2604, 0.8326], ["H", "8j", -0.0279, 0.4472, 0.3321], ["H", "8j", 0.1178, 0.1252, 0.1384], ["H", "8j", 0.1356, 0.4026, 0.4187], ["H", "8j", 0.1379, 0.3393, 0.0989], ["H", "8j", 0.245, 0.2966, 0.6063], ["C", "8j", 0.073, 0.442, 0.3395], ["C", "8j", 0.0783, 0.2857, 0.8423], ["C", "8j", 0.1119, 0.2745, 0.7074], ["C", "8j", 0.1547, 0.0896, 0.8521], ["C", "8j", 0.1581, 0.3293, 0.9881], ["C", "8j", 0.2009, 0.1504, 0.1412], ["C", "8j", 0.2216, 0.3057, 0.7142], ["C", "8j", 0.2329, 0.1383, 1.0043], ["O", "4i", 0.2621, 0, 0.3033], ["O", "8j", 0.0424, 0.0652, 0.829], ["O", "8j", 0.0977, 0.1939, 0.4704], ["O", "8j", 0.2048, 0.0751, 0.757], ["S", "4h", 0, 0.2249, 0.5], ["S", "4i", 0.2969, 0, 0.5154]], "relaxed_in": "r²SCAN+rVV10", "starting_structure": "a measured one from the Crystallography Open Database", "slab": {"atoms": 160, "thickness_A": 23.4, "surface_cell": {"a": 8.16, "b": 8.78, "gamma": 98.2}}}, "values": {"surface_energy_J_per_m2": 0.2, "cleavage_energy_meV_per_A2": 24.9, "ionisation_energy_eV": 7.41, "electron_affinity_eV": 4.79, "ionisation_energy_hse06_eV": 8.07, "electron_affinity_hse06_eV": 4.49, "gap_at_face_eV": 2.62, "tensile_surface_stress_averaged_over_directions_N_per_m": 0.1, "outer_atoms_move_out_from_slab_middle_A": {"O": -0.02}}, "ground_state": {"method": "r²SCAN+rVV10", "program": "dft", "energy_above_hull_meV_per_atom": 217, "magnetic_order": "none"}, "notes_on_the_results": {"notes": ["The values leave out spin–orbit coupling, which takes the crystal's gap from 2.62 to 2.60 eV, and can move both band edges.", "Another cut of this face gives 0.28 J/m²."]}, "run_times": {"this_property": ["The learned potential PET-OMat, first guess at the structure, which DFT may not use (80 atoms): 17 s on 4 vCPUs (Intel Xeon).", "The learned potential PET-OMat, screening and relaxations of candidate slabs, 4 runs: from 9 s (at most 128 atoms) to 21 min (at most 200 atoms, 7 faces) on 16 vCPUs (AMD EPYC), summing to 38 min.", "r²SCAN+rVV10 relaxation in a fixed cell, 4 runs (4 k-points, cell with vacuum): from 25 s (80 atoms, 8 steps) to 46 s (160 atoms, 7 steps) on 16 vCPUs (AMD EPYC), summing to 2.4 min.", "r²SCAN+rVV10 single point, 13 runs: from 9 s (80 atoms, 20 k-points) to 5.1 min (240 atoms, 25 k-points, cell with vacuum) on 16 vCPUs, summing to 18 min.", "r²SCAN+rVV10 single point with band energies, 4 runs: from 6 s (80 atoms, 9 k-points, bands at 1 k-point) to 73 s (160 atoms, 9 k-points, bands at 20 k-points, cell with vacuum) on 16 vCPUs (AMD EPYC), summing to 2.5 min.", "HSE06 single point with band energies (80 atoms, 12 k-points, bands at 3 k-points): 32 s on 32 vCPUs (AMD EPYC).", "HSE06 single point, 2 runs (80 atoms, 4 k-points, cell with vacuum): 46 to 52 s each on 16 vCPUs (AMD EPYC).", "Together these used 17 vCPU-hours.", "These runs were for 4 cuts of its faces together."]}}